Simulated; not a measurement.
{"material": "amorphous LaAlO₃", "defect": "interstitial H", "method": "These results are calculated by density functional theory, in the hybrid HSE06 unless a key names another functional. The film is modelled by 6 periodic cells, with no surface, which were chosen from 8 for a low energy and a wide gap. First the learned potential PET-MAD-S 1.6 quenched them from the melt at about 60 K/ps, with springs to keep hot anions from pairing. r²SCAN then aged each by keeping whichever of over 100 local disturbances lowered it, and r²SCAN+rVV10 relaxed it to zero stress. Plain r²SCAN then relaxed its atoms once more. Each site is a random hollow of a cell. The film only relaxes about the defect, and isn't melted or annealed with it, so an impurity that was there during growth may be bonded otherwise. The search can move the defect by a bond or more, and to another place at each charge. Our plane-wave PAW DFT code relaxed each charge at fixed volume and spin, first in r²SCAN (500 eV) from distorted starts and from the neighbouring charges' structures, and then in HSE06 (450 eV) from the best of those, at the k-point (¼, ¼, ¼), with Γ too for the band edges. Spin–orbit coupling and zero-point motion are left out. Charged cells have Kumagai and Oba's correction, and vertical levels that of Gake et al., both in our own code, with the film's dielectric constants from perturbation theory in r²SCAN, at Γ in one to three of its cells.", "known_error": "In our tests, mostly on vacancies, H and main-group guests in oxides and nitrides, a site's thermodynamic level in HSE06 moved by 0.05 eV in VASP at the same structures (root mean square), by 0.2 in a cell four times as large, and by 0.2 with 60% more starts, which moved a mean of six sites by 0.1. Most hardly moved, and a few by 1 eV or more. Those starts moved HSE06's vertical levels by 0.4 eV, and formation energies in both HSE06 and r²SCAN by 0.2, apart from two sites in Si₃N₄. Where we compared them, HSE06's gaps of such cells lay from about 1.5 eV under measured ones (SiO₂ and AlN) to about 1 over (Nb₂O₅), so whether a level near an edge is in a real film's gap isn't settled.", "check_against_measurements": "In HSE06, eleven vertical levels in amorphous oxides were 0.9 eV from measured absorption, photoemission and detrapping energies (root mean square), which misses our bar of 0.6, though an absorption also has the attraction that these leave out. The error in a change was 1.2 eV, against 2.1 for predicting none. HSE06's thermodynamic levels in two silicate glasses failed against redox potentials in melts: under 80% of pairs were in order, and changes were worse than predicting none. A melt compensates each charge and these cells don't, and the errors follow the defect's charge, by about 1 eV for each unit.", "definitions": "A level is the Fermi level at which two relaxed charges are equal in energy, whatever barrier lies between them. A vertical level keeps the atoms of its first charge, and has no attraction between electron and hole. Each method's edges are its own highest filled and lowest empty levels of the same cell with nothing added. They can be tail states, and they and the film's own traps can lie on the miscoordinated atoms that a fast quench leaves. U is the level at which a charge gains an electron less that at which it loses one. It is given only at sites where every carrier is on or beside the defect, so its mean needn't be the difference of the mean levels. A carrier counts as spread if under about half of it lies in a sphere of 15 atoms' volume. So small a cell can't hold a shallow, hydrogen-like state. A state with no unpaired electron is spin-restricted. Each method has its own state of each charge, which is the lowest that it found, except that one with a spread carrier has to be 0.7 eV lower to count, and one with a carrier trapped elsewhere 0.5 eV. Charges that weren't tried can be lower, as the film itself can trap further carriers. A bond is any contact within 0.45 Å of the covalent radii's sum that no third atom bridges at over 80°. Formation energies have the Fermi level at the method's own valence edge, and exchange atoms with H₂ molecules. They leave out what the glass itself gained, where undoing the defect shows a gain. An atom's spin or share is that in its Voronoi cell.", "charges_tried": ["+1", "0", "−1"], "site": "1 of 6", "place_angstrom": [0.56, 8.03, 7.16], "the_host_cells_atoms_by_number_of_bonds_in_r2scan": {"Al": {"4": 18, "5": 3}, "La": {"6": 6, "7": 9, "8": 5, "9": 1}, "O": {"3": 19, "4": 42, "5": 2}}, "structure_before_relaxing_made_from_the_r2scan_host": {"lattice_angstrom": [[11.308, -0.097, 0.206], [-0.097, 11.416, 0.007], [0.204, 0.007, 11.607]], "positions_angstrom": {"Al1": [1.47, 2.74, 6.25], "Al2": [2.61, 8.55, 4.9], "Al3": [5.11, 5.37, 9.05], "Al4": [10.72, 0.56, 5.37], "Al5": [3.9, 3.0, 1.41], "Al6": [9.84, 9.94, 7.42], "Al7": [2.59, 4.5, 3.79], "Al8": [10.85, 7.65, 5.43], "Al9": [9.4, 4.23, 0.49], "Al10": [3.88, 0.74, 11.05], "Al11": [4.68, 2.21, 4.29], "Al12": [1.26, 10.45, 0.66], "Al13": [3.54, 9.13, 10.35], "Al14": [1.08, 6.88, 10.67], "Al15": [7.06, 7.38, 7.76], "Al16": [10.46, 9.15, 10.4], "Al17": [0.74, 9.8, 3.15], "Al18": [0.61, 4.41, 1.35], "Al19": [4.67, 7.02, 3.39], "Al20": [3.34, 0.16, 5.91], "Al21": [7.64, 9.97, 2.11], "La22": [6.93, 4.98, 2.39], "La23": [7.05, 3.17, 10.75], "La24": [7.0, 4.27, 6.32], "La25": [4.63, 10.68, 2.52], "La26": [1.61, 1.46, 2.86], "La27": [2.09, 5.69, 7.29], "La28": [3.55, 5.96, 0.56], "La29": [10.14, 7.19, 1.77], "La30": [7.06, 10.79, 10.01], "La31": [7.03, 7.64, 11.42], "La32": [4.37, 8.85, 7.37], "La33": [9.77, 5.81, 8.59], "La34": [1.37, 3.31, 9.9], "La35": [1.24, 11.2, 8.58], "La36": [10.24, 0.76, 11.65], "La37": [6.98, 11.3, 6.13], "La38": [7.73, 7.98, 4.71], "La39": [4.73, 2.14, 8.08], "La40": [10.33, 4.53, 4.85], "La41": [9.42, 1.89, 8.11], "La42": [8.16, 1.67, 3.16], "O43": [8.83, -0.09, 1.9], "O44": [5.46, 1.11, 10.31], "O45": [1.05, 4.07, 3.05], "O46": [3.28, 5.95, 3.18], "O47": [8.37, 1.33, 10.23], "O48": [6.22, 4.05, 8.69], "O49": [2.42, 3.74, 0.78], "O50": [3.03, 7.37, 6.08], "O51": [0.83, 0.72, 0.96], "O52": [9.27, 3.98, 6.99], "O53": [4.03, 8.61, 3.82], "O54": [9.3, 4.18, 10.26], "O55": [8.14, 8.28, 2.21], "O56": [8.94, 9.78, 10.97], "O57": [5.25, 9.03, 9.96], "O58": [11.01, 3.25, 0.4], "O59": [10.76, 9.21, 8.68], "O60": [0.01, 11.2, 3.86], "O61": [0.2, 9.25, 1.59], "O62": [5.29, 3.91, 0.98], "O63": [2.28, 4.11, 5.46], "O64": [8.03, 6.43, 6.65], "O65": [5.95, 1.5, 3.35], "O66": [5.06, 2.96, 5.77], "O67": [0.86, 5.82, 9.3], "O68": [6.89, 10.2, 3.76], "O69": [5.47, 5.98, 10.64], "O70": [3.55, 4.52, 8.88], "O71": [0.3, 2.2, 5.05], "O72": [9.04, 0.99, 5.26], "O73": [10.21, 4.85, 2.09], "O74": [9.87, 6.86, 4.19], "O75": [2.8, 9.53, 8.83], "O76": [7.05, 1.78, 7.45], "O77": [2.47, 1.4, 6.81], "O78": [3.68, 3.2, 3.19], "O79": [5.31, 6.98, 1.72], "O80": [2.21, 10.49, 2.44], "O81": [11.23, 1.38, 9.61], "O82": [0.78, 3.56, 7.61], "O83": [0.45, 10.33, 10.75], "O84": [5.43, 6.63, 7.86], "O85": [3.59, 0.8, 4.32], "O86": [8.13, 3.95, 4.2], "O87": [8.21, 5.77, 0.66], "O88": [6.28, 10.05, 0.96], "O89": [6.06, 6.34, 4.24], "O90": [0.99, 5.96, 0.57], "O91": [4.71, 11.34, 6.86], "O92": [3.79, 1.29, 1.13], "O93": [8.23, 3.04, 1.16], "O94": [2.86, 1.42, 9.79], "O95": [11.26, 6.31, 6.47], "O96": [3.17, 10.48, 11.45], "O97": [10.81, 7.54, 10.97], "O98": [0.94, 8.45, 4.29], "O99": [9.76, 8.92, 5.99], "O100": [7.98, 7.35, 9.24], "O101": [2.65, 7.69, 10.85], "O102": [6.69, 8.86, 6.8], "O103": [10.95, -0.05, 6.99], "O104": [2.56, 10.01, 5.87], "O105": [8.41, 10.8, 7.94], "H106": [0.56, 8.03, 7.16]}}, "gap_in_hse06_ev": 5.22, "gap_in_r2scan_ev": 4.06, "levels": [{"charges": "+1/0", "above_valence_edge_in_hse06_ev": 4.93, "below_conduction_edge_in_hse06_ev": 0.29, "above_valence_edge_in_r2scan_ev": 4.04}, {"charges": "0/−1", "above_valence_edge_in_hse06_ev": 1.96, "below_conduction_edge_in_hse06_ev": 3.26, "above_valence_edge_in_r2scan_ev": 1.1}, {"charges": "+1/−1", "above_valence_edge_in_hse06_ev": 3.44, "below_conduction_edge_in_hse06_ev": 1.77, "above_valence_edge_in_r2scan_ev": 2.57}], "vertical_levels": [{"from_charge": "0", "to_charge": "+1", "above_valence_edge_in_hse06_ev": 3.56, "below_conduction_edge_in_hse06_ev": 1.66}, {"from_charge": "−1", "to_charge": "0", "above_valence_edge_in_hse06_ev": 0.22, "below_conduction_edge_in_hse06_ev": 5.0}], "u_by_charge_in_hse06_ev": {"0": -2.97}, "states_in_hse06": [{"charge": "+1", "unpaired_electrons": 0, "carriers": "on or beside the defect", "lowest_of_the_charges_tried_at_fermi_levels": "below 3.44 eV", "formation_energy_in_hse06_ev": -2.85, "formation_energy_in_r2scan_ev": -1.99, "correction_included_in_hse06_ev": 0.13, "bonds_of_the_added_H": "O at 0.97 Å", "other_minima": [{"uncorrected_energy_over_this_in_hse06_ev": 0.1, "unpaired_electrons": 0}], "unpaired_electrons_tried_in_either_method": [0], "starts": {"HSE06": 3, "r²SCAN": 27}, "largest_force_ev_per_angstrom": 0.012, "relaxed_positions_of_atoms_that_moved_over_0.15_angstrom": {"Al13": [3.38, 9.13, 10.31], "La35": [1.15, 11.42, 8.66], "La36": [10.21, 0.94, 11.69], "O56": [8.8, 9.62, 10.94], "O57": [4.99, 9.24, 9.7], "O75": [2.42, 9.25, 8.77], "O83": [0.3, 10.46, 10.79], "O96": [2.99, 10.55, 11.29], "H106": [1.56, 8.82, 8.66]}}, {"charge": "0", "unpaired_electrons": 1, "carriers": "on or beside the defect", "formation_energy_in_hse06_ev": 2.08, "formation_energy_in_r2scan_ev": 2.05, "bonds_of_the_added_H": "O at 1.00 Å", "atoms_with_most_spin": [{"atom": "H106", "spin": 0.33}, {"atom": "La27", "spin": 0.15, "from_the_added_atom_angstrom": 3.2, "bonds": "O at 2.31, O at 2.43, O at 2.46, O at 2.46, O at 2.47, O at 2.53 Å"}, {"atom": "La32", "spin": 0.13, "from_the_added_atom_angstrom": 2.6, "bonds": "O at 2.36, O at 2.37, O at 2.47, O at 2.49, O at 2.58, O at 2.66, O at 2.68 Å"}], "other_minima": [{"uncorrected_energy_over_this_in_hse06_ev": -0.46, "unpaired_electrons": 1, "carriers": "some trapped elsewhere in the film"}], "unpaired_electrons_tried_in_either_method": [1], "starts": {"HSE06": 2, "r²SCAN": 26}, "largest_force_ev_per_angstrom": 0.023, "relaxed_positions_of_atoms_that_moved_over_0.15_angstrom": {"La32": [4.4, 8.68, 7.36], "La35": [1.13, 11.36, 8.64], "La36": [10.23, 0.93, 11.7], "O50": [3.17, 7.26, 5.93], "O56": [8.82, 9.62, 10.96], "O75": [2.63, 9.48, 8.87], "O83": [0.33, 10.45, 10.81], "O84": [5.56, 6.51, 7.77], "O104": [2.68, 9.9, 5.88], "H106": [2.17, 8.62, 8.63]}}, {"charge": "−1", "unpaired_electrons": 0, "lowest_of_the_charges_tried_at_fermi_levels": "above 3.44 eV", "formation_energy_in_hse06_ev": 4.04, "formation_energy_in_r2scan_ev": 3.15, "correction_included_in_hse06_ev": 0.09, "bonds_of_the_added_H": "Al at 1.94, La at 2.38, La at 2.39 Å", "unpaired_electrons_tried_in_either_method": [0], "starts": {"HSE06": 2, "r²SCAN": 20}, "largest_force_ev_per_angstrom": 0.005, "relaxed_positions_of_atoms_that_moved_over_0.15_angstrom": {"Al3": [4.97, 5.42, 8.93], "Al15": [7.21, 7.34, 7.65], "La32": [4.39, 8.65, 7.44], "O64": [8.23, 6.45, 6.54], "O70": [3.54, 4.3, 8.73], "O84": [5.72, 6.4, 7.63], "O101": [2.6, 7.8, 11.0], "H106": [3.63, 6.8, 8.74]}}]}